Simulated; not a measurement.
{"formula": "Y6In5Sn", "space_group": "Immm", "property": "Bader charges", "method": {"name": "r²SCAN, with Bader's analysis of the density", "program": "our DFT code", "known_error": "In our tests on over 100 crystals, our DFT code's and VASP's mean charges of an element differed by 0.01 e in the median, and by about 0.3 e at most, in perchlorates, where our DFT code's match a calculation with all the electrons."}, "notes": ["A Bader charge is not an oxidation state: in a salt it's usually smaller, and in an alloy it also counts how the atoms share the space.", "Our own script averages the atoms' charges, and gives any maximum of the density on a bond between two like atoms of a non-metal or metalloid to those atoms.", "Electrons between the atoms, as in an electride, count as an atom's unless the density has a maximum there.", "The values leave out spin–orbit coupling."], "values": {"mean_charges_e": {"Y": 1.4, "In": -1.35, "Sn": -1.68}, "mean_basin_volumes_Å3": {"Y": 18.6, "In": 34.1, "Sn": 36.8}}, "structure": {"cell": {"a": 5.343, "b": 7.435, "c": 16.041}, "sites": [["Y", "4g", 0, 0.2533, 0], ["Y", "8l", 0, 0.248, 0.335], ["In", "2b", 0, 0.5, 0.5], ["In", "4i", 0, 0, 0.1661], ["In", "4j", 0.5, 0, 0.3281], ["Sn", "2c", 0.5, 0.5, 0]], "relaxed_in": "r²SCAN", "starting_structure": "a calculated one from the Alexandria database"}, "ground_state": {"method": "r²SCAN", "program": "our DFT code", "energy_above_hull_meV_per_atom": 80, "magnetic_order": "none"}, "run_times": {"this_property": ["Our DFT code, r²SCAN single point with Bader charges (12 atoms, 320 k-points): 18 s on 16 vCPUs (AMD EPYC)."]}}